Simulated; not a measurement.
{"material": "amorphous Y₀.₇Lu₀.₃O₁.₅ on GaN", "family": "amorphous insulators on GaN and silicon carbide", "design": {"channel": "GaN", "host": "Y", "guest": "Lu", "share": 0.3, "nitrogen": 0}, "what": "one cell of amorphous Y₀.₇Lu₀.₃O₁.₅", "formula": "Lu12Y28O60", "method": "Quenched from the melt with the learned potential PET-MAD, which also gave the vibrations, and relaxed with its cell in r²SCAN (our DFT code). The gap with vibrations is from one snapshot, so its difference from the gap at rest is noisy. A gap is at Γ. It passes over one filled level for every 20 anions, and up to as many empty ones that are spread over fewer than ten atoms. The optical permittivity is from r²SCAN in VASP.", "check_against_measurements": {"summary": "Barriers for holes were compared with 18 photoemission values from three groups, mostly of simple oxides on GaN. A change of insulator within one group's values was 0.63 eV off, against 1.03 eV for predicting no change, but among the metal oxides alone it was hardly better than predicting no change. Barriers for electrons failed the same check (1.6 eV off, no better than no change), and oxynitrides, the interface's own dipole and the other properties are unchecked.", "properties": {"barrier for holes": {"bar": "missed, with an error in a change of 0.63 eV, where 0.5 was allowed and predicting no change gives 1.03", "least_change_taken_as_resolved": "0.65 eV"}}, "failed": {"barrier for electrons": "an error in a change of 1.63 eV, against a bar of 0.50 and 1.60 for predicting no change"}}, "known_limit": "Against 12 measured cases on GaN and SiC, ten of this method's conduction edges were within about 0.8 eV, as often high as low. MgO's was about 3 eV too low, and that of an oxide of Al and Ti 1.5 eV too high. So a change in the barrier for electrons between insulators was no better than predicting none.", "caveats": ["By our own rule, a cell is partly crystallised if its cations' strongest Bragg peak is over half a perfect crystal's. Glassy ones have 0.15 to 0.4 of it, and some lie between.", "The hybrid's gaps of these glasses can miss those of real films by about 2 eV either way. Silica's is 9.9 eV against a measured 8.9 (Afanas'ev and Stesmans, 2000), and MgO's barriers on GaN are 2.3 eV for holes and 0.1 for electrons, against a measured 1.2 and 2.8 (Supardan and colleagues, 2019)."], "quench_ps": 13.8, "partly_crystallised": false, "density_g_cm3": 6.258, "optical_permittivity_zz": 3.769, "gap_ev": {"r2scan": 3.758, "hse06": 4.845, "dielectric_dependent_pbe0": 5.715, "dielectric_dependent_pbe0_with_vibrations": 5.597}, "cations": {"Lu": {"anions_around": 5.833, "median_bond_angstrom": 2.222}, "Y": {"anions_around": 6.214, "median_bond_angstrom": 2.289}}, "largest_force_left_ev_angstrom": 0.021, "structure_from_learned_potential": {"lattice_angstrom": [[11.392, 0.0, 0.0], [0.0, 11.392, 0.0], [0.0, 0.0, 11.392]], "sites_fractional": [["O", 0.5453, 0.1977, 0.6128], ["Y", 0.2968, 0.8343, 0.5787], ["O", 0.6227, 0.1339, 0.3768], ["O", 0.5623, 0.386, 0.427], ["Y", 0.1007, 0.7569, 0.1421], ["Y", 0.5977, 0.5607, 0.8349], ["O", 0.2569, 0.381, 0.0945], ["Y", 0.8275, 0.7027, 0.9892], ["O", 0.8962, 0.7724, 0.3226], ["O", 0.7857, 0.2349, 0.2316], ["Lu", 0.037, 0.8527, 0.4242], ["O", 0.1043, 0.5016, 0.6], ["Y", 0.6847, 0.3082, 0.6896], ["O", 0.9731, 0.6085, 0.0808], ["O", 0.3677, 0.9857, 0.7067], ["Lu", 0.5423, 0.8112, 0.0611], ["Lu", 0.7695, 0.7518, 0.4584], ["Y", 0.7256, 0.0969, 0.9406], ["O", 0.4133, 0.938, 0.4509], ["Y", 0.1048, 0.4831, 0.0036], ["O", 0.0578, 0.2478, 0.649], ["O", 0.0939, 0.3268, 0.889], ["Y", 0.2317, 0.2877, 0.2712], ["Lu", 0.2114, 0.2074, 0.9827], ["O", 0.4135, 0.8282, 0.9253], ["O", 0.9199, 0.8505, 0.079], ["O", 0.63, 0.6328, 0.4047], ["O", 0.3669, 0.0911, 0.9614], ["O", 0.3142, 0.2391, 0.6574], ["Y", 0.4978, 0.577, 0.5594], ["Y", 0.9693, 0.2039, 0.8184], ["O", 0.5085, 0.4386, 0.1708], ["Lu", 0.2719, 0.9433, 0.8759], ["O", 0.2596, 0.1749, 0.4312], ["O", 0.2287, 0.6331, 0.0528], ["O", 0.3752, 0.6902, 0.4619], ["O", 0.4478, 0.5544, 0.9503], ["O", 0.9165, 0.7996, 0.5747], ["O", 0.316, 0.4357, 0.3564], ["Y", 0.5859, 0.0201, 0.5227], ["Y", 0.3346, 0.5457, 0.1894], ["Lu", 0.7288, 0.4675, 0.4465], ["Lu", 0.3098, 0.667, 0.8838], ["O", 0.1613, 0.8699, 0.2837], ["O", 0.4268, 0.9221, 0.2029], ["O", 0.2139, 0.7927, 0.7558], ["Y", 0.1905, 0.114, 0.6093], ["O", 0.7746, 0.0437, 0.5637], ["Y", 0.2134, 0.3935, 0.731], ["Y", 0.0595, 0.6871, 0.6973], ["O", 0.9687, 0.3702, 0.1069], ["O", 0.6683, 0.8811, 0.3695], ["O", 0.4617, 0.6721, 0.7258], ["O", 0.1652, 0.1427, 0.1616], ["O", 0.8694, 0.0349, 0.8134], ["O", 0.1607, 0.5599, 0.8284], ["O", 0.7037, 0.743, 0.1366], ["Y", 0.972, 0.1801, 0.1927], ["Lu", 0.5934, 0.2868, 0.2647], ["O", 0.143, 0.5913, 0.2808], ["O", 0.647, 0.9746, 0.0755], ["O", 0.9169, 0.0347, 0.3173], ["Lu", 0.2206, 0.5681, 0.4595], ["O", 0.7606, 0.461, 0.2521], ["O", 0.1423, 0.7287, 0.5269], ["Y", 0.9917, 0.3745, 0.5156], ["O", 0.5589, 0.357, 0.8255], ["Lu", 0.2808, 0.0054, 0.3282], ["Y", 0.7861, 0.3536, 0.0565], ["O", 0.6091, 0.2326, 0.0553], ["Y", 0.4051, 0.3003, 0.497], ["O", 0.9015, 0.5339, 0.4438], ["O", 0.6526, 0.7521, 0.8897], ["O", 0.329, 0.3048, 0.8744], ["Y", 0.9951, 0.9452, 0.936], ["O", 0.714, 0.5266, 0.0018], ["O", 0.132, 0.079, 0.8455], ["Y", 0.4951, 0.7974, 0.344], ["O", 0.4736, 0.6835, 0.189], ["Y", 0.482, 0.0795, 0.115], ["O", 0.809, 0.3093, 0.5274], ["O", 0.348, 0.4661, 0.5917], ["O", 0.7947, 0.2772, 0.8568], ["O", 0.9279, 0.7817, 0.8292], ["O", 0.1724, 0.9623, 0.5026], ["Y", 0.461, 0.369, 0.9948], ["Y", 0.7959, 0.9054, 0.2169], ["Y", 0.5346, 0.8529, 0.7725], ["Lu", 0.6334, 0.5761, 0.1868], ["O", 0.9159, 0.1195, 0.0196], ["Lu", 0.8011, 0.1496, 0.4137], ["O", 0.6473, 0.8338, 0.6129], ["O", 0.6048, 0.0354, 0.8058], ["O", 0.6637, 0.5, 0.644], ["O", 0.0419, 0.3292, 0.3376], ["Y", 0.4442, 0.1682, 0.7792], ["Y", 0.9612, 0.509, 0.2579], ["O", 0.1564, 0.8685, 0.9968], ["Y", 0.8127, 0.904, 0.6927], ["O", 0.4176, 0.2017, 0.2427]]}, "structure_after_r2scan": {"lattice_angstrom": [[11.359, 0.788, 0.146], [0.788, 11.455, 0.16], [0.146, 0.16, 11.374]], "sites_fractional": [["O", 0.537, 0.1665, 0.5963], ["Y", 0.2943, 0.8248, 0.5931], ["O", 0.6729, 0.0818, 0.3247], ["O", 0.5818, 0.3495, 0.4175], ["Y", 0.1193, 0.7605, 0.1514], ["Y", 0.677, 0.5182, 0.8266], ["O", 0.2822, 0.3848, 0.0984], ["Y", 0.8224, 0.7315, 0.9756], ["O", 0.8933, 0.7925, 0.3202], ["O", 0.8045, 0.246, 0.2215], ["Lu", 0.0253, 0.8725, 0.4317], ["O", 0.0906, 0.5151, 0.6019], ["Y", 0.6888, 0.2421, 0.6685], ["O", 0.9838, 0.6479, 0.0786], ["O", 0.3572, 0.9736, 0.7134], ["Lu", 0.4988, 0.8275, 0.0831], ["Lu", 0.778, 0.7363, 0.4687], ["Y", 0.6813, 0.0828, 0.9511], ["O", 0.4059, 0.9264, 0.462], ["Y", 0.1247, 0.499, 0.0071], ["O", 0.0598, 0.2706, 0.6588], ["O", 0.0849, 0.3523, 0.8903], ["Y", 0.2289, 0.3046, 0.2782], ["Lu", 0.1935, 0.2023, 0.9769], ["O", 0.4184, 0.8036, 0.9226], ["O", 0.8314, 0.9323, 0.038], ["O", 0.6182, 0.6268, 0.4505], ["O", 0.3521, 0.0695, 0.9611], ["O", 0.3109, 0.2317, 0.6539], ["Y", 0.4872, 0.5554, 0.5808], ["Y", 0.9613, 0.237, 0.8207], ["O", 0.5325, 0.4341, 0.1438], ["Lu", 0.2631, 0.9337, 0.8808], ["O", 0.241, 0.1797, 0.436], ["O", 0.2539, 0.6349, 0.0495], ["O", 0.3645, 0.6731, 0.4629], ["O", 0.4921, 0.521, 0.8872], ["O", 0.9073, 0.8058, 0.5793], ["O", 0.3217, 0.4322, 0.3589], ["Y", 0.5847, 0.0037, 0.4843], ["Y", 0.3524, 0.5346, 0.1959], ["Lu", 0.7195, 0.4566, 0.4359], ["Lu", 0.332, 0.6522, 0.8664], ["O", 0.1604, 0.8628, 0.2972], ["O", 0.3992, 0.9232, 0.2203], ["O", 0.2046, 0.7959, 0.7713], ["Y", 0.189, 0.1152, 0.6192], ["O", 0.7623, 0.066, 0.5645], ["Y", 0.2057, 0.3916, 0.729], ["Y", 0.0586, 0.7011, 0.706], ["O", 0.006, 0.3964, 0.124], ["O", 0.6468, 0.8503, 0.3648], ["O", 0.4357, 0.6965, 0.6984], ["O", 0.2034, 0.1467, 0.1735], ["O", 0.8421, 0.0884, 0.8093], ["O", 0.1795, 0.5633, 0.8281], ["O", 0.684, 0.7525, 0.1193], ["Y", 0.002, 0.1874, 0.2106], ["Lu", 0.5982, 0.2679, 0.2467], ["O", 0.1437, 0.5937, 0.2806], ["O", 0.5905, 0.9762, 0.0855], ["O", 0.9682, 0.0567, 0.3473], ["Lu", 0.2163, 0.5722, 0.4653], ["O", 0.7745, 0.4843, 0.2496], ["O", 0.1412, 0.7378, 0.5398], ["Y", 0.987, 0.3904, 0.521], ["O", 0.5813, 0.2358, 0.8346], ["Lu", 0.2567, 0.0028, 0.3481], ["Y", 0.8392, 0.364, 0.0603], ["O", 0.5672, 0.2061, 0.072], ["Y", 0.4043, 0.286, 0.489], ["O", 0.875, 0.5529, 0.4503], ["O", 0.7015, 0.7078, 0.8246], ["O", 0.3251, 0.2911, 0.8751], ["Y", 0.9787, 0.975, 0.9302], ["O", 0.7573, 0.5416, 0.0029], ["O", 0.1267, 0.0878, 0.8346], ["Y", 0.484, 0.7706, 0.3608], ["O", 0.4705, 0.6756, 0.1956], ["Y", 0.4296, 0.0928, 0.1378], ["O", 0.8253, 0.3011, 0.5203], ["O", 0.3406, 0.4561, 0.593], ["O", 0.7984, 0.3501, 0.8636], ["O", 0.9307, 0.8186, 0.831], ["O", 0.1574, 0.9682, 0.5163], ["Y", 0.4665, 0.3523, 0.9702], ["Y", 0.7452, 0.9132, 0.2167], ["Y", 0.5455, 0.8258, 0.7621], ["Lu", 0.6425, 0.5745, 0.1509], ["O", 0.9733, 0.1747, 0.0193], ["Lu", 0.8126, 0.152, 0.4094], ["O", 0.6553, 0.8524, 0.6013], ["O", 0.6166, 0.9858, 0.8126], ["O", 0.6509, 0.4463, 0.6478], ["O", 0.0416, 0.3498, 0.3443], ["Y", 0.4377, 0.1373, 0.7743], ["Y", 0.9596, 0.5407, 0.261], ["O", 0.1345, 0.8955, 0.0161], ["Y", 0.7972, 0.9253, 0.7002], ["O", 0.4297, 0.2035, 0.2931]]}, "run_times": ["r²SCAN and HSE06 on the channel's crystal in our DFT code (4 atoms): 11 s on 16 vCPUs (Intel Xeon).", "melt, quench and vibrations of the glass with PET-MAD, 6 runs (100 atoms): 2,260 to 3,544 s each on 4 vCPUs (AMD EPYC).", "r²SCAN relaxation of the glass in our DFT code, 6 runs (100 atoms): 144 to 1,182 s each on 16 vCPUs (AMD EPYC, Intel Xeon).", "levels of the glass in our DFT code, once with HSE06 and twice with dielectric-dependent PBE0, 6 runs (100 atoms): 409 to 919 s each on 16 vCPUs (AMD EPYC, Intel Xeon).", "melt and quench of the insulator on the channel with PET-MAD, 10 runs (277 atoms): 638 to 1,367 s each on 16 vCPUs (AMD EPYC, Intel Xeon).", "r²SCAN relaxation of the stack in our DFT code, 10 runs (367 atoms): 310 to 1,149 s each on 16 vCPUs (AMD EPYC, Intel Xeon)."]}